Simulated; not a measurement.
{"film": "amorphous In–Ga–Zn oxide (In:Ga:Zn = 2:1:3)", "defect": "an oxygen vacancy", "method": "Plane-wave PAW DFT in VASP 6.6.1, with the potentials In_d, Ga_d_GW, Zn, O and H, at 450 eV, in a periodic amorphous cell of about 72 metal atoms, made self-consistent at the one k-point (¼, ¼, ¼). Each run begins with a rough one in PBEsol, which in a charged cell gives a BRMIX warning, as it starts from neutral atoms. Every run is a single point at a structure that r²SCAN relaxed in our DFT code, in a cell that a learned potential had quenched. A defect's structure is a minimum from a search about one site. It needn't be the lowest there, nor its charge the stable one. The cell has one defect for about 100 O, and a uniform background cancels any charge. Its O are matched to the perfect film's by the least movement, which also names any vacant site, and a distance from the defect is from the nearest of that site and its H. The O K edge is the absorption of X-rays by one O's 1s electron, in the dipole approximation, as the mean of three polarisations. The cell is made self-consistent, without spin, with a whole 1s electron or half of one taken from that O and from the cell, in the meta-GGA r²SCAN or LAK. With that density held, the empty levels are found at four special k-points. A line's energy is its level, plus the cost in total energy of the whole hole in the same functional, plus one constant for each method, which puts crystalline ZnO's highest peak at 537.6 eV, the median of seven published spectra, which span 1.1 eV. Lines are Gaussians, 1 eV wide at half height, and there are no vibrations or excitations of a second electron. Everything is for 528 to 548 eV. The edge is where the cross-section first reaches 0.25 Mb, the mean energy is weighted by it, and a peak is a maximum that stands out by 3% of the highest. An initial-state shift is the depth of r²SCAN's 1s level with no hole, less the mean in the perfect cell. For that, the levels of the half of the atoms that lie furthest from the defect are aligned with the perfect cell's. The O is the hydroxyl's, or at a vacancy the one within 4 Å whose level the vacancy changes most, up or down. It's compared with the O at the same site of the perfect film. A film's spectrum would be the mean over all its O. The initial-state shifts aren't corrected for the charged defect's periodic images or background. In, Ga and Zn count as bonded to O within 2.65, 2.35 and 2.5 Å, and to H within 2.45, 2.2 and 2.25, and H to O within 1.3.", "film's_making": "The film is modelled by 7 cubic, periodic and stoichiometric cells of 162 atoms, with no surface and no hydrogen of their own. A learned potential cooled each from a melt, at 10 K/ps from 1,900 to 700 K, at no pressure. 3 more of this film's cells were dropped for beginning to crystallise. r²SCAN relaxed the cells to zero pressure, though a cube keeps a shear stress of about 1 GPa, and aged them: it put a vacancy (neutral, and +2) or a proton at each O, or a hydride beside each metal atom, relaxed, undid that and relaxed again, and kept any form that was over 0.04 eV lower with no O–O or metal–metal bond. A wider search can still find lower ones. A sputtered or ALD film isn't made so, and its structure may differ.", "known_errors": "At three sites in r²SCAN with a whole hole, a 3×3×3 mesh in place of the four k-points changed the cross-section by 1% on average, and moved the edge and peaks by at most 0.1 eV, though a faint peak can come or go. No larger cell was tried, and no second code has repeated a spectrum.", "lab_check": "Six measured peaks of crystalline β-Ga₂O₃, In₂O₃ and Mg(OH)₂ were compared with our nearest ones. On the scale that we had fixed beforehand, from the highest peaks of ZnO and MgO, r²SCAN's with a whole hole were 1.0 eV off on average, or 30% of the peaks' spacing, which misses our bar of 15%. That matched different peaks of MgO, so after seeing the spectra we set the scale here on ZnO alone. On it the miss is 0.5 eV (15%) with a whole hole in either functional, which is no fresh test. Half a hole does as well on the oxides, but gives no separate first peak in the hydroxide. The heights weren't checked, and we found no measured spectrum of a film like these or of a defect.", "series": "O K edges: oxygen vacancies in amorphous In–Ga–Zn oxide (In:Ga:Zn = 2:1:3)", "cell": {"name": "cell 3, site 135", "atoms_with_no_defect": "In24 Ga12 Zn36 O90", "side_Å": 12.69, "film's_density_g/cm³": 6.06}, "charge": "+2", "metals_about_the_vacant_site_in_the_perfect_film": "In2Zn2", "atoms_within_4_Å_of_the_defect_or_described_below,_by_their_numbers_in_this_cell,_xyz_in_Å": "the vacant site: 0.00 0.00 0.00; O 135: -0.58 -1.75 -0.71; O 122: 1.68 1.09 0.38; Zn 38: -0.90 -1.37 1.31; In 20: -1.51 -0.13 -1.67; In 2: 1.53 -1.66 -0.53; Zn 55: 1.03 1.70 -1.30; O 145: 0.90 -2.06 1.53; O 109: 1.58 -0.27 -2.22; O 91: -0.57 1.54 -2.52; O 101: -3.02 -0.11 -0.34; O 154: -1.77 -0.09 2.48; O 118: -0.26 3.19 -0.45; Zn 58: 1.68 2.58 1.59; Zn 49: -3.21 0.75 1.39; O 126: -0.03 2.65 2.54; Ga 29: -1.12 3.31 1.19; Zn 40: -0.56 1.10 3.52; O 75: 3.54 -1.14 -0.45; In 7: 3.66 0.54 0.78; O 137: -2.28 -2.76 1.27; O 87: -1.26 -1.11 -3.49; Zn 37: 1.56 -1.47 3.30; O 160: -2.83 2.65 0.99", "O": "atom 135", "is": "the most changed O within 4 Å", "neighbours_(and_how_many_O_each_metal_has)": "Zn at 2.08 Å (4 O), In at 2.11 Å (4 O), In at 2.11 Å (5 O), In at 2.35 Å (6 O)", "from_the_defect_Å": 1.98, "in_the_perfect_film": "In at 2.15 Å (6 O), In at 2.18 Å (6 O), In at 2.22 Å (6 O), In at 2.28 Å (5 O)", "moved_from_there_Å": 0.98, "initial-state_shift_in_r²SCAN_eV": 0.2, "of_which_the_change_from_the_perfect_film_eV": 0.59, "absorption_in_the_perfect_film": {"cross-section_in_Mb_at_every_0.5_eV_from_528_eV": {"r²SCAN, whole hole": "0.00 0.00 0.00 0.00 0.01 0.03 0.09 0.20 0.42 0.78 1.01 0.91 0.68 0.67 0.88 0.92 0.73 0.59 0.59 0.63 0.65 0.62 0.58 0.58 0.63 0.60 0.46 0.38 0.37 0.37 0.37 0.38 0.41 0.42 0.39 0.35 0.34 0.34 0.33 0.32 0.32", "r²SCAN, half a hole": "0.00 0.00 0.00 0.01 0.03 0.08 0.14 0.27 0.52 0.80 0.94 0.85 0.75 0.89 1.07 0.98 0.79 0.73 0.74 0.79 0.79 0.74 0.71 0.78 0.81 0.70 0.56 0.50 0.48 0.46 0.45 0.47 0.49 0.48 0.44 0.41 0.40 0.38 0.36 0.35 0.36", "LAK, whole hole": "0.00 0.00 0.00 0.00 0.01 0.03 0.09 0.20 0.42 0.75 0.96 0.87 0.68 0.72 0.91 0.88 0.67 0.56 0.57 0.60 0.62 0.59 0.55 0.55 0.60 0.58 0.46 0.37 0.36 0.37 0.38 0.38 0.40 0.42 0.39 0.34 0.33 0.33 0.32 0.31 0.31"}, "peaks_in_eV_(and_Mb)": {"r²SCAN, whole hole": "533.1 (1.02), 535.3 (0.94), 538.0 (0.65), 540.1 (0.64), 544.4 (0.42)", "r²SCAN, half a hole": "533.0 (0.94), 535.1 (1.08), 537.8 (0.80), 539.9 (0.81), 544.1 (0.49)", "LAK, whole hole": "533.1 (0.97), 535.2 (0.93), 537.9 (0.62), 540.2 (0.60), 544.4 (0.42)"}, "edge_eV": {"r²SCAN, whole hole": 531.66, "r²SCAN, half a hole": 531.45, "LAK, whole hole": 531.66}, "mean_energy_eV": {"r²SCAN, whole hole": 538.38, "r²SCAN, half a hole": 538.46, "LAK, whole hole": 538.38}}, "absorption_with_the_defect": {"cross-section_in_Mb_at_every_0.5_eV_from_528_eV": {"r²SCAN, whole hole": "0.00 0.00 0.00 0.00 0.01 0.04 0.14 0.31 0.55 0.81 0.92 0.86 0.73 0.67 0.71 0.73 0.73 0.73 0.67 0.59 0.55 0.57 0.60 0.60 0.55 0.51 0.47 0.48 0.49 0.50 0.51 0.46 0.39 0.35 0.35 0.32 0.30 0.30 0.32 0.33 0.35", "r²SCAN, half a hole": "0.00 0.00 0.00 0.00 0.02 0.09 0.21 0.38 0.60 0.82 0.93 0.90 0.82 0.80 0.81 0.83 0.87 0.89 0.83 0.70 0.65 0.69 0.73 0.73 0.67 0.61 0.61 0.60 0.58 0.61 0.62 0.53 0.47 0.46 0.43 0.38 0.36 0.36 0.37 0.38 0.37", "LAK, whole hole": "0.00 0.00 0.00 0.00 0.01 0.06 0.16 0.34 0.57 0.80 0.88 0.82 0.70 0.65 0.71 0.73 0.70 0.68 0.64 0.57 0.53 0.53 0.57 0.57 0.54 0.49 0.45 0.46 0.47 0.49 0.50 0.46 0.39 0.36 0.35 0.32 0.30 0.30 0.31 0.33 0.34"}, "peaks_in_eV_(and_Mb)": {"r²SCAN, whole hole": "533.0 (0.92), 536.2 (0.74), 539.2 (0.61), 542.9 (0.51)", "r²SCAN, half a hole": "533.1 (0.93), 536.4 (0.89), 539.2 (0.73), 542.8 (0.63)", "LAK, whole hole": "533.0 (0.88), 535.3 (0.73), 539.3 (0.58), 543.0 (0.50)"}, "edge_eV": {"r²SCAN, whole hole": 531.35, "r²SCAN, half a hole": 531.12, "LAK, whole hole": 531.28}, "mean_energy_eV": {"r²SCAN, whole hole": 538.36, "r²SCAN, half a hole": 538.47, "LAK, whole hole": 538.34}}, "change_from_the_perfect_film_eV": {"edge": {"r²SCAN, whole hole": -0.31, "r²SCAN, half a hole": -0.33, "LAK, whole hole": -0.38}, "mean energy": {"r²SCAN, whole hole": -0.02, "r²SCAN, half a hole": 0.01, "LAK, whole hole": -0.04}}, "run_times": ["r²SCAN ground state, with core levels and field gradients, in VASP, 2 runs (161 to 162 atoms): 469 to 637 s each on 16 vCPUs (AMD EPYC, Intel Xeon).", "r²SCAN single point with a core hole, and its absorption at that density, in VASP, 2 runs (161 to 162 atoms): 2,140 to 2,236 s each on 16 vCPUs (AMD EPYC).", "r²SCAN single point with half a core hole, and its absorption at that density, in VASP, 2 runs (161 to 162 atoms): 2,071 to 2,574 s each on 16 vCPUs (AMD EPYC, Intel Xeon).", "LAK single point with a core hole, and its absorption at that density, in VASP, 2 runs (161 to 162 atoms): 1,819 to 2,159 s each on 16 vCPUs (Intel Xeon).", "LAK ground state, with core levels and field gradients, in VASP, 2 runs (161 to 162 atoms): 615 to 962 s each on 16 vCPUs (AMD EPYC, Intel Xeon)."]}